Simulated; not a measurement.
{"formula": "LaMo2F11", "space_group": "Ibam", "property": "orbital make-up of the electronic states", "method": {"name": "r²SCAN+U (U = 2.7 eV on Mo), with Löwdin's projections of the states", "program": "our DFT code", "known_error": "In our tests on eleven compounds of Cr to Ni, VASP's U, which acts on other orbitals than our DFT code's, gave the d states 1 to 9 points more of the valence edge, in one made the lowest empty state another band's, and moved the d states' centre up by up to 0.4 eV and the anion's p down by up to 0.6 in the five where those were compared, while another choice of orbitals often changes a share by 10 to 60% of itself."}, "notes": ["Our DFT code projects the states on free atoms' orbitals, made orthogonal by Löwdin's method, and our own script averages over energy, so counts and shares are approximate.", "A shell's centre is the mean energy of the middle 80% of its filled states, over all its element's atoms, and its marks are the means around their 10% and 90% points. Its count includes its share of the bonds, so a formally empty shell has one too.", "What a shell has below the lowest energy that is counted, as in the 2s bands of N, O and F, is left out, so its count can be short.", "Energies are from the valence-band top, and states are counted down to −12 eV. A shell may have gaps between its marks, so its centre is a mean and needn't be a level. Weight in a distant band can pull a mark far out, and the centre too.", "The U lowers the filled states of the shell that it acts on and raises the empty ones, so these figures depend on its size.", "The shares of the highest filled and the lowest empty state are means over any states that are degenerate with them. Those within 0.3 eV can differ, since a flatter band nearby can outweigh that state.", "The rest of the states lies in shells that aren't named, such as most elements' outer s, or in no orbital, as between the atoms. Most metals' empty p shells aren't projected on, so their neighbours' counts and shares take in part of that weight.", "The d shell of La is wide enough to take in part of the neighbours' states, so its weight in the filled states can be too high.", "The f shell of La is empty in the free atom, so its count is mixed in from other states, and its weight in the filled states depends much on the projection.", "The remaining notes are on the crystal's structure and ground state.", "The gap in r²SCAN+U may be too narrow, but a U on Mo or W can also open a gap in a crystal that is really a metal.", "r²SCAN+U can choose the wrong magnetic order, or give one to a crystal that really has none."], "caution": "The crystal's structure or ground state is in some doubt; see the notes after the results.", "values": {"filled_shells": {"La 5d": {"electrons_per_atom": 0.8, "centre_eV": -4.61, "lower_mark_eV": -5.9, "upper_mark_eV": -2.8}, "La 4f": {"electrons_per_atom": 0.2, "centre_eV": -3.79, "lower_mark_eV": -5.6, "upper_mark_eV": -2.2}, "Mo 4d": {"electrons_per_atom": 3.4, "centre_eV": -3.79, "lower_mark_eV": -6.4, "upper_mark_eV": -0.1}, "F 2p": {"electrons_per_atom": 5.5, "centre_eV": -3.91, "lower_mark_eV": -6.0, "upper_mark_eV": -2.6}}, "shares_within_0.3_eV_of_the_valence_band_top_percent": {"Mo 4d": 58, "F 2p": 38, "La 5d": 1, "the rest": 3}, "shares_within_0.3_eV_of_the_conduction_band_bottom_percent": {"Mo 4d": 77, "F 2p": 14, "La 5d": 1, "the rest": 8}, "shares_of_the_highest_filled_state_percent": {"Mo 4d": 56, "F 2p": 41, "the rest": 3}, "shares_of_the_lowest_empty_state_percent": {"Mo 4d": 80, "F 2p": 12, "La 5d": 1, "the rest": 7}}, "structure": {"cell": {"a": 7.6, "b": 9.888, "c": 11.204}, "sites": [["La", "4a", 0, 0, 0.25], ["Mo", "8j", 0.1353, 0.3205, 0], ["F", "4d", 0.5, 0, 0], ["F", "8j", 0.1348, 0.7179, 0], ["F", "16k", 0.0953, 0.1922, 0.1345], ["F", "16k", 0.2416, 0.0725, 0.3752]], "relaxed_in": "r²SCAN+U (U = 2.7 eV on Mo)", "starting_structure": "a calculated one from the Alexandria database"}, "ground_state": {"method": "r²SCAN+U", "program": "our DFT code", "energy_above_hull_meV_per_atom": 8, "magnetic_order": "antiferromagnetic"}, "notes_on_the_results": {"notes": ["The remaining notes are on the crystal's structure and ground state.", "The electrons with a U may settle in several states, and this is the lowest that a search found in this cell."]}, "run_times": {"this_property": ["Our DFT code, r²SCAN+U single point with density of states (28 atoms, 4×4×4 k-mesh, 9×9×9 k-mesh for the density of states, spin-polarised): 4.5 min on 16 vCPUs (AMD EPYC)."]}}